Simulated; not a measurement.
{"step": "CH2CH* → CH2C* + H*", "face": "Ni₂Al₃(10-11)", "about": "Part of a network of reactions for the thermal atomic layer deposition of Ni2Al3 on itself. The slab was cut from the crystal at rev-vdW-DF2's lattice (a = 4.023, c = 4.895 Å), and is 8.5 Å thick, with its lowest 56% of atoms held and Al outermost. In rev-vdW-DF2 it had the lowest surface energy of 27 endings of 9 low-index faces that aren't polar, each in its smallest cell, at chemical potentials midway between those of the film's equilibria with its two neighbouring solids. In rev-vdW-DF2's tests of this slab with Cl, CO and an adatom, a finer k-mesh than the energies' moved an energy of adsorption by up to 0.01 eV (0.9%), a wider cell (where the site was the same) by 0.01 eV (0.9%), and more held layers by 0.04 eV (2.9%), where the percentages are of those energies' mean size.", "method": "Plane-wave PAW DFT in our DFT code. rev-vdW-DF2 made the structures and vibrations, from starts that learned potentials proposed, and r²SCAN+rVV10, optB88-vdW and RPBE are single points on those structures. optB88-vdW is close kin to rev-vdW-DF2, so their agreement shows little, and RPBE has no dispersion, so it binds large fragments too weakly. A star marks what is adsorbed. Each fragment is alone in its cell on a clean face, where a film that grows is crowded and rough. Energies are electronic, with no zero-point energy unless they say so. The slab is Al60Ni30, with its lowest 50 atoms held, in a cell of 1.21 nm² by 25 Å, with a dipole correction. Its k-mesh is 2×2 shifted for structures and 3×3 for energies, which are extrapolated from a Gaussian smearing of 0.2 eV. Each energy had a search for lower electronic states. rev-vdW-DF2's also tested for a magnet, and the other methods have spin only where it found one. Wavenumbers are with the slab held still, so by the reduced mass the stretch of a bond to one of its atoms is too low, by up to about half where that atom is much the lighter. Reactants and products are each at their lowest found, and apart, from runs that aren't among those timed here. Atoms count as bonded within 1.22 times the sum of their covalent radii plus 0.1 Å, and hollows of different stacking aren't told apart.", "search": "The learned potential PET-MAD began 18 scans and 40 guesses with the bonds half made, and refined the lowest, which it also tried at 24 other places. Another learned potential climbed from 32 copies of the lowest tops. DFT tried 2 of the lowest paths, and a lower one may exist. Moves between sites and conformers are taken to be faster than the step. One calculator jumped between all these structures, which is the likely cause of any warning on its trajectory's energy.", "known_errors": ["Against 15 barriers of small molecules on Ru, Rh, Ir and NiAl, derived from measurements (three are those of functionals that match molecular beams, one of them RPBE), the mean absolute error was 0.41 eV (46% of the mean size) in rev-vdW-DF2, 0.50 (55%) in r²SCAN+rVV10, 0.35 (39%) in optB88-vdW and 0.16 (18%) in RPBE. On average rev-vdW-DF2 put the 7 from the gas 0.56 eV (77%) too low, the 5 splittings on the surface 0.29 eV (31%) too low and the 3 recombinations 0.28 eV (22%) too high. In rev-vdW-DF2, 29 differences between them of over 0.2 eV (0.87 on average) were 58% off, and 86% had the right sign. So rev-vdW-DF2 missed our pass mark (0.2 eV and 25%, with differences under 50% off and 85% right in sign). RPBE met it. Trends between faces are barely tested. No measured case had a halogen, a precursor or a large ligand, or was on Mo or a silicide.", "A random 162 steps were searched again on PET-MAD alone, about three times as hard and from another seed. In rev-vdW-DF2 its top was over 0.1 eV lower (about 14% of a typical barrier) in 24, and that much higher in 11. Only 10 of the lower ones were converged saddles that lead to the products, and those were at most 0.5 eV lower.", "As a test of the program alone, VASP made r²SCAN+rVV10 single points on the same structures for 1099 steps of smaller fragments without spin. Its barriers differed from our DFT code's by a mean 0.004 eV (0.6% of their mean size), and by at most 0.03."], "outcome": "The top is a saddle that was converged on DFT's forces, with a negative curvature along its mode. DFT relaxations from its two sides gave the structures before and after it. Those could stop at 0.05 eV/Å, so either may be a shelf and no true minimum.", "top_above_the_reactants_eV": {"rev-vdW-DF2": 0.75, "r²SCAN+rVV10": 0.79, "optB88-vdW": 0.75, "RPBE": 0.72, "range": "0.07 eV, 9% of their mean size (0.04 eV without RPBE)"}, "reaction_energy_eV": {"rev-vdW-DF2": -0.27, "r²SCAN+rVV10": -0.28, "optB88-vdW": -0.32, "RPBE": -0.33, "range": "0.06 eV, 20% of their mean size (0.05 eV without RPBE)", "signs": "agree"}, "rates": {"about": "By transition-state theory, at kT/h over the highest in free energy of the top and the two sides, with no tunnelling, diffusion or count of equivalent paths. Where two fragments meet, a constant is per site, and is to be multiplied by both coverages. The adsorbate's atoms vibrate harmonically on a rigid slab, with imaginary modes and those under 50 cm⁻¹ raised to that, which understates the entropy of what is loosely bound.", "°C": [200, 300, 400], "forward": {"rev-vdW-DF2_zero_point_change_to_the_top_eV": -0.11, "rev-vdW-DF2_prefactor_over_the_top_at_300_°C_per_s": "1.1e+13", "log10_rate_constant_per_s": {"rev-vdW-DF2": [6.2, 7.4, 8.3], "r²SCAN+rVV10": [5.8, 7.1, 8.0], "optB88-vdW": [6.2, 7.4, 8.3], "RPBE": [6.6, 7.8, 8.6], "range": [0.8, 0.7, 0.6], "range_without_RPBE": [0.4, 0.3, 0.3]}}, "backward": {"rev-vdW-DF2_zero_point_change_to_the_top_eV": -0.02, "rev-vdW-DF2_prefactor_over_the_top_at_300_°C_per_s": "7.9e+12", "log10_rate_constant_per_s": {"rev-vdW-DF2": [2.2, 4.1, 5.4], "r²SCAN+rVV10": [1.7, 3.7, 5.0], "optB88-vdW": [1.6, 3.6, 5.0], "RPBE": [1.9, 3.9, 5.2], "range": [0.6, 0.5, 0.4], "range_without_RPBE": [0.6, 0.5, 0.4]}}}, "in_rev-vdW-DF2": {"apart": {"CH2CH*": "C to 2 Al (×2)", "CH2C*": "C to 4 Al; C to 1 Al", "H*": "H to 1 Al"}, "along_the_path": {"before": {"eV_against_the_top_on_the_structures_mesh": -0.7, "parting_C1–H2_Å": 1.13, "bonded": "C to 3 Al; C to 1 Al"}, "top": {"eV_against_the_top_on_the_structures_mesh": 0.0, "parting_C1–H2_Å": 1.74, "bonded": "C to 4 Al; H to 1 Al; C to 1 Al"}, "after": {"eV_against_the_top_on_the_structures_mesh": -0.64, "parting_C1–H2_Å": 2.97, "bonded": "C to 4 Al; H to 1 Al; C to 1 Al"}}, "at_the_top": {"bonds_to_the_slab_Å": {"C1–Al(s)": [2.1, 2.1, 2.18, 2.3], "H2–Al(s)": [1.67], "C3–Al(s)": [2.09]}, "own_bonds_Å": {"C1–C3": 1.46, "C3–H4": 1.1, "C3–H5": 1.1}, "bader_charge_e": -2.48, "bader_charges_e": {"C1": -1.53, "H2": -0.48, "C3": -0.48, "H4": 0.01, "H5": 0.01}, "work_function_eV": {"clean": 3.87, "with_it": 3.92}, "largest_move_of_a_slab_atom_Å": 0.49, "wavenumbers_cm-1": "849i 202 273 360 382 472 542 688 838 1046 1118 1424 1603 2925 2992", "structure_Å": "C1 0.00 0.00 1.00; H2 -0.80 -1.34 1.76; C3 0.54 0.91 2.00; H4 1.42 0.60 2.58; H5 -0.15 1.54 2.58; Al(s) -1.56 0.92 -0.08; Al(s) 1.55 -0.94 -0.08; Al(s) 1.11 1.86 0.22; Al(s) -1.03 -1.72 0.15"}}, "run_times": ["a search for a fragment's poses with the learned potential PET-MAD (95 atoms): 184 s on 16 vCPUs (AMD EPYC).", "a search for a step's saddles with the learned potential PET-MAD (95 atoms): 392 s on 16 vCPUs (Intel Xeon).", "rev-vdW-DF2 search for a saddle and its ends in our DFT code, with the learned potential PET-MAD choosing the steps (95 atoms): 472 s on 16 vCPUs (AMD EPYC).", "rev-vdW-DF2 relaxation of a slab in our DFT code (90 atoms): 31 s on 16 vCPUs (AMD EPYC).", "rev-vdW-DF2 single point on a slab in our DFT code, with a search for lower electronic states, 3 runs (90 to 95 atoms): 43 to 650 s each on 16 vCPUs (Intel Xeon).", "r²SCAN+rVV10 single point on a slab in our DFT code, with a search for lower electronic states, 2 runs (90 to 95 atoms): 135 to 251 s each on 16 vCPUs (AMD EPYC, Intel Xeon).", "optB88-vdW single point on a slab in our DFT code, with a search for lower electronic states, 2 runs (90 to 95 atoms): 32 to 68 s each on 16 vCPUs (AMD EPYC).", "RPBE single point on a slab in our DFT code, with a search for lower electronic states, 2 runs (90 to 95 atoms): 42 to 54 s each on 16 vCPUs (AMD EPYC, Intel Xeon).", "searches for saddles and their ends with a learned potential, and not DFT (95 atoms): 47 s on one shared H100.", "rev-vdW-DF2 force constants of an adsorbate by finite differences in our DFT code (95 atoms): 570 s on 16 vCPUs (Intel Xeon)."]}